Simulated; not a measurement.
{"formula": "Y2MoO3(SeO3)3", "space_group": "P-1", "property": "point defect", "of": {"defect": "V on Mo's site"}, "method": {"name": "r²SCAN supercell at one k-point, searched from several starting structures in PBEsol, relaxed in VASP, given its energies by single points in our DFT code, corrected for its size, and set against HSE06's band edges", "program": "VASP 6.6.1 for the supercells' structures, with our DFT code for their energies, our DFT code for the band edges and the permittivity, and pydefect 0.10.1 for the correction", "known_error": "Twenty-nine levels of Ti to Cu, nearly all in tetrahedral semiconductors, were 0.2 eV from measured ones on average, but both in gaps of over 3.5 eV were 0.8 too high, and localised holes were up to 0.8 eV too deep; formation energies were 0.5 eV off for Schottky and Frenkel pairs, nearly all in halides, and a like calculation of neutral oxygen vacancies was 0.8 eV off. All those tests but the oxygen vacancies' had VASP's energies for the supercells, and not our DFT code's. The cells weren't relaxed again in our DFT code, which would usually change the energies only slightly. A capture's relaxation and emission peak are more sensitive to that."}, "notes": ["Charges from +3 to −1 were calculated, in a supercell of 108 atoms whose images lie 9.9 Å apart. There, at one mean-value k-point, away from Γ, VASP relaxed 23 defect structures with PBEsol, and then, with r²SCAN, the best at each charge that the defect held. A relaxation stops, often at its first step in the second functional, once it is predicted to gain under 4 meV more in the first or 8 meV in the second, and that gain is counted. One that runs out of steps may have up to 50 meV left. The size correction (after Kumagai and Oba) uses a static permittivity of 9.2 to 13.0 by axis.", "Where V has a partly filled d or f shell, its levels are less sure, since r²SCAN misplaces such a shell.", "Only the nearest neighbours are listed, so longer bonds may be left out. In such a compound of Mo, HSE06's gap may be too wide as well as too narrow, and the levels' depths err with it. The edges' error also passes into the formation energies of charged states, and of those with a shallow or localised carrier.", "The remaining notes are on the crystal's structure and ground state.", "In a wide-gap oxide of Ti, V, Nb, Ta, Mo or W, the gap in r²SCAN is typically 0 to 15% below the measured edge of absorption, by our tests."], "caution": "Some of these results are doubtful; see the notes after them.", "values": {"host_band_gap_eV": 4.18, "stable_charges": null, "transition_levels": [{"charges": "+2/+1", "above_valence_band_eV": null, "below_conduction_band_eV": null}, {"charges": "+1/0", "above_valence_band_eV": null, "below_conduction_band_eV": null}, {"charges": "0/-1", "above_valence_band_eV": 1.27, "below_conduction_band_eV": 2.91, "kind": "hole localised at the defect"}], "formation_energy_with_fermi_level_at_valence_band_top_eV": {"+2": 0.64, "+1": null, "0": 1.36, "-1": 2.63}, "formation_energy_with_fermi_level_in_mid_gap_eV": 0.54, "growth_for_these_energies": {"favours_the_defect": "most", "chemical_potentials_from_elements_at_0_K_eV": {"V": -6.04, "Mo": -5.34}, "in_equilibrium_with": ["O₂ gas at 1000 K and 1 bar", "elemental Se", "solid Y₂(SeO₃)₃ (structure by analogy)", "solid YVO₄ from the Materials Project"]}, "unpaired_electrons": {"+2": 1, "0": 1, "-1": 0}, "capture_of_a_carrier": {"charge_before": 0, "captures": "electron", "zero_phonon_line_eV": 2.91, "relaxation_energy_eV": 0.95, "mean_phonon_energy_meV": 65, "huang_rhys_factor": 14.7, "classical_barrier_to_nonradiative_capture_eV": 1.01, "emission_peak_if_radiative_eV": 1.96, "emission_width_at_300_K_eV": 0.63}}, "structure": {"cell": {"a": 6.513, "b": 7.086, "c": 10.783, "alpha": 84.84, "beta": 73.19, "gamma": 86.46}, "sites": [["Y", "2i", 0.2027, 0.1825, 0.1686], ["Y", "2i", 0.2676, 0.3608, 0.4909], ["Mo", "2i", 0.2782, 0.1077, 0.7946], ["Se", "2i", 0.2026, 0.6604, 0.2167], ["Se", "2i", 0.2123, 0.8599, 0.5064], ["Se", "2i", 0.3424, 0.6368, 0.8578], ["O", "2i", 0.0402, 0.1916, 0.393], ["O", "2i", 0.0593, 0.8723, 0.1959], ["O", "2i", 0.0816, 0.6001, 0.3816], ["O", "2i", 0.1, 0.4996, 0.149], ["O", "2i", 0.1775, 0.8287, 0.8208], ["O", "2i", 0.2133, 0.1665, 0.9549], ["O", "2i", 0.2817, 0.0381, 0.5831], ["O", "2i", 0.3062, 0.3255, 0.7011], ["O", "2i", 0.3585, 0.662, 0.5403], ["O", "2i", 0.4269, 0.3453, 0.2706], ["O", "2i", 0.4499, 0.7282, 0.9617], ["O", "2i", 0.4533, 0.9752, 0.2323]], "relaxed_in": "r²SCAN", "starting_structure": "a measured one from the Crystallography Open Database"}, "ground_state": {"method": "r²SCAN", "program": "our DFT code", "energy_above_hull_meV_per_atom": 0, "magnetic_order": "none"}, "notes_on_the_results": {"notes": ["Aligned by the mean electrostatic potential, HSE06's valence-band top lies 0.60 eV below r²SCAN's, and its conduction-band bottom 0.36 eV above r²SCAN's, whose gap is 3.22 eV with the supercell's settings. Unless it is said below, a deep level stays put while those edges move, so its depth changes by that edge's shift.", "The formation energies and levels are from single points in our DFT code with r²SCAN, at the same k-point, on the structures that VASP relaxed: the perfect cell's and the defect's at charges of +3, +2, +1, 0 and −1, and also as the trapped hole distorts it. The elements' energies are our DFT code's too, as the chemical potentials are. The structures, the spins, the orbitals that decide which states count and the relaxation that follows a capture are VASP's. So are r²SCAN's own gap and band edges above, and the energy by which the perfect crystal traps a carrier, which therefore compares only roughly with the energies here.", "The level (+1/0) isn't given: a further electron may well be held like the one before it, but this method can't show how deeply. At the level (0/−1) the hole is localised on a single O (one with 1 V and 1 Y neighbours). Its energy is taken from the orbital that it empties, in the distorted cell with that orbital filled, since r²SCAN would spread it out, and moves with the valence-band top from r²SCAN to HSE06.", "At a charge of −1, it has 4 O at 1.69 to 2.09 Å, where Mo had 4 O at 1.74 to 2.09 Å. At a charge of +2, with one unpaired electron and 87% of the atoms' spin on two O, it has 4 O at 1.64 to 1.96 Å, where Mo had 4 O at 1.74 to 2.09 Å (of which 1 O is now 2.03 Å away), and lies 0.7 Å off the site, and one O atom has moved 1.0 Å off its site, and two O have formed a bond of 1.33 Å. At a charge of 0 the defect has the localised hole. 58% of its orbital is on one O, with 22% on another O nearby. The first O's bond to V, of 1.71 Å, lengthens by 0.08 Å, and its bond to Y, of 2.28 Å, lengthens by 0.14 Å.", "At a charge of 0 the defect can capture an electron from the conduction-band bottom, which frees 2.91 eV. The atoms then move, by 2.4 amu^½ Å in mass-weighted distance, and give 0.95 eV to phonons, so the emission peaks at 1.96 eV. Of that relaxation, 0.27 eV is the correction for the cell's size, mostly for the ions' polarisation beyond it. The motion and its forces are only those within the cell. By the forces that set off that motion, the phonons' mean energy is 65 meV, and so the Huang–Rhys factor is 15. That makes the band 0.58 eV wide at half its height in the cold, and 0.63 eV at 300 K. The two states' parabolas cross 1.0 eV up, which is the classical barrier to capture without light. Any error in HSE06's gap passes into these energies. Stiff modes rule the phonons' mean energy, so the Huang–Rhys factor is a lower bound. This isn't the light of a transition within V's own d or f shells, which wasn't calculated. The electron is taken from its band's edge, though by this method it first traps itself in this crystal, by 0.72 eV, which would lower the zero-phonon line by as much. In our tests in GaN, this method's emission peaks were 0.15 to 0.9 eV too low.", "These further numbers aren't settled. A state at a charge of +1 isn't counted, since this method can't put a further, loosely held hole on the same footing as the trapped first one. If it is counted, then by r²SCAN's own states, at +3, +2, +1, 0 and −1, without the trapped one, (+2/+1) lies 0.40 eV above the valence-band top, and (+1/0) lies 0.56 eV above the valence-band top.", "There is only a bound on the energy at a charge of +1, so the levels on either side aren't settled. By this method a hole also traps itself in the perfect crystal, by 0.62 eV, so no more than the rest of its depth binds it to the defect.", "These numbers aren't settled, and are only for information. The charges that came out stable are +2, 0 and −1. With the Fermi level at the valence-band top, the formation energy came out at 4.57 eV or less at a charge of +1. A bound isn't a run's energy, but that of the next charge with a weakly bound carrier added. Counted from the valence-band top, the runs put the level (+2/0) at 0.36 eV.", "O₂ is taken as no richer than at 1000 K and 1 bar, and all else is at 0 K. With the Fermi level less than 1.55 eV below the conduction-band bottom its energy is below zero, so it would form until it had pushed the Fermi level back."]}, "run_times": {"this_property": ["Our DFT code, r²SCAN single point (36 atoms, 24 k-points): 10 s on 16 vCPUs (AMD EPYC).", "Our DFT code, HSE06 single point with band energies (36 atoms, 12 k-points, bands at 3 k-points): 4.8 min on 16 vCPUs (AMD EPYC).", "Our DFT code, r²SCAN single point with band energies (36 atoms, 48 k-points, bands at 4 k-points): 17 s on 16 vCPUs (AMD EPYC).", "Our DFT code, r²SCAN DFPT Γ-point phonons, permittivity and Born charges with their ground state (36 atoms, 24 k-points, further k-points of its own for the field's response): 2.1 min on 16 vCPUs (AMD EPYC).", "pydefect, finite-size charge corrections, 37 runs: 2 to 5 s each on 4 vCPUs, summing to 1.8 min.", "Our DFT code, r²SCAN single point, 7 runs (108 atoms, 1 k-point): from 62 s to 8.3 min (both of those: charged cell) on 4 vCPUs (Intel Xeon), summing to 20 min.", "Our DFT code, r²SCAN single point with band energies (36 atoms, 48 k-points, bands at 13 k-points): 45 s on 4 vCPUs (AMD EPYC).", "Its runs, timed or not, include those on the perfect crystal, and any on an element, but not those behind its hull of competing phases."]}}